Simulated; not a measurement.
{"formula": "MgNiRuIn", "space_group": "F-43m", "property": "plasma frequency and Fermi velocity", "method": {"name": "r²SCAN", "program": "The DFT code and BoltzTraP2 26.3.1", "known_error": "In our tests on 28 metals, its plasma frequencies missed the measured ones by 13% in the median and were mostly too high, most of all in the magnets Fe and FeSn, at 1.7 and 2.6 times the measured."}, "notes": ["BoltzTraP2 interpolated the bands from 120 irreducible k-points. The sums over the Fermi surface are at 300 K, without spin–orbit coupling. The plasma frequency is Drude's, unscreened. All electrons are taken to have one mean free path λ, which isn't calculated. Correlations that make electrons heavier are left out."], "structure": {"cell": {"a": 6.218}, "sites": [["Mg", "4a", 0, 0, 0], ["Ni", "4c", 0.25, 0.25, 0.25], ["Ru", "4d", 0.75, 0.75, 0.75], ["In", "4b", 0.5, 0.5, 0.5]], "relaxed_in": "r²SCAN", "starting_structure": "a calculated one from the Open Quantum Materials Database"}, "values": {"plasma_frequency_eV": 4.94, "rms_fermi_velocity_1e5_m_per_s": 5.69, "resistivity_times_mean_free_path_1e-16_ohm_m2": 12.1}, "ground_state": {"method": "r²SCAN", "program": "dft", "energy_above_hull_meV_per_atom": 79, "magnetic_order": "none"}, "notes_on_the_results": {"notes": ["On their own k-mesh, these sums have 0.43 states per eV and atom at the Fermi level."]}, "run_times": {"this_property": ["r²SCAN single point with band energies, 3 runs (4 atoms, 9×9×9 k-mesh): from 7 s (bands at 56 k-points) to 15 s (bands at 320 k-points) on 4 vCPUs (AMD EPYC), summing to 30 s.", "BoltzTraP2, band interpolation and Boltzmann transport, 2 runs (4 atoms, 4 bands): 10 s (120 irreducible k-points) and 11 s (56 irreducible k-points) on 4 vCPUs (AMD EPYC).", "Together these used 3.4 vCPU-minutes."]}}